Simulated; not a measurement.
{"formula": "MgAl2O4", "space_group": "Fd-3m", "property": "the optical frequencies, with the atoms that move in each", "method": {"name": "lattice dynamics at Γ, starting from the crystal as relaxed in SCAN", "program": "VASP 6.6.1", "run_in": "SCAN", "as_run": ["VASP calculated the vibrations at Γ from displacements in SCAN, for the relaxed crystal."], "in_general": "The harmonic frequencies at the zone centre of the primitive cell are calculated in the ground state's own method and magnetic order, for a metal or an insulator. They leave out the longitudinal shift, anharmonicity and the rest of the zone, so they can't show that a crystal is stable. Against 15 or more crystals' measurements, r²SCAN's and HSE06's highest frequency was typically 2 or 3% off, more if soft. Our DFT code gives the force constants, or VASP the forces on displaced atoms, from which our own scripts take them. The scripts impose the crystal's symmetry and the acoustic sum rule, and find the modes."}, "notes": ["VASP calculated the vibrations at Γ from displacements in SCAN, for the relaxed crystal."], "structure": {"origin_choice": 2, "cell": {"a": 8.063}, "sites": [["Mg", "8a", 0.125, 0.125, 0.125], ["Al", "16d", 0.5, 0.5, 0.5], ["O", "32e", 0.2635, 0.2635, 0.2635]], "relaxed_in": "SCAN", "starting_structure": "a measured one from the Crystallography Open Database"}, "values": {"lowest_optical_vibration_at_Γ_in_cm⁻¹": 264, "highest_vibration_at_Γ_without_the_longitudinal_shift_in_cm⁻¹": 780}, "notes_on_the_results": {"notes": ["Optical vibrations at Γ in cm⁻¹, each with the element that has the largest share of its kinetic energy: 264 (×3, 80% Al), 314 (×3, 50% Mg), 318 (×3, 69% Mg), 349 (×3, 100% O), 397 (×2, 100% Al), 413 (×2, 100% O), 464 (×3, 80% O), 485 (×3, 52% Al), 570 (×3, 77% O), 591 (×3, 52% Al), 608 (×2, 100% O), 666 (99% Al), 680 (×3, 92% O), 684 (×3, 65% O), 765 (99% O), 780 (100% O). In a polar crystal these are the transverse frequencies.", "Each element's frequency in cm⁻¹, if one of its atoms moved in every primitive cell, all in step, with the other atoms held, as a root mean square over sites and directions: Mg 414, Al 455 and O 534. The root mean square of all the frequencies at Γ, with the three acoustic ones as zero, is 497 cm⁻¹."]}, "run_times": {"this_calculation": ["VASP, SCAN forces in one displaced cell for Γ phonons, 6 runs (14 atoms, 4×4×4 k-mesh): 52 to 74 s each on 16 vCPUs (AMD EPYC), summing to 6.0 min."]}}